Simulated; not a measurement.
{"formula": "MnRh6Pt", "space_group": "P4/mmm", "property": "magnetic ground state among collinear orders", "method": {"name": "r²SCAN", "program": "dft", "known_error": "On metals of V to Ni other than oxides and halides in our tests, it told rightly whether a magnet has a net moment or is an antiferromagnet in 82 of 96, made strong magnets' net moments 14% too large on average, and gave moments to 13 of 22 that have no magnetic order. Its competing phases and elements may have used any of our builds. Put on one zero, their energies agreed within 0.13 meV per atom in nine of ten, but about one magnetic run in fifty ended in another state."}, "notes": ["The moments are spins alone, and a site's is that within a sphere whose radius is about 0.4 of its atom's shortest bond.", "The values with spin–orbit coupling rest on a further run, with no atom moved and the spins started along c. All the others leave it out.", "Plain r²SCAN's moments in the antiferromagnetic metals that we tested were about right where the measured ones are large, but 1 to 2 μB too high where those are about 2 μB or less. Plain r²SCAN also gives moments, small or large, to many metals that have no magnetic order."], "caution": "Some of these results are doubtful; see the notes after them.", "structure": {"cell": {"a": 5.397, "c": 3.825}, "sites": [["Mn", "1a", 0, 0, 0], ["Rh", "2f", 0, 0.5, 0], ["Rh", "4k", 0.2476, 0.2476, 0.5], ["Pt", "1c", 0.5, 0.5, 0]], "relaxed_in": "r²SCAN", "starting_structure": "a calculated one from the Alexandria database"}, "values": {"magnetic_order": "antiferromagnetic", "kind_of_order_is_decided_in_this_method": true, "net_moment_μB_per_formula_unit": 0.0, "site_moments_μB": {"Mn": [3.74, -3.74]}, "with_spin_orbit": {"sizes_of_spin_moments_μB": {"Mn": 3.73}}, "without_it_on_the_same_k_points": {"sizes_of_spin_moments_μB": {"Mn": 3.73}}, "list_of_orders": [{"order": "the ground state's order (spins opposed in none of the Mn–Mn pairs at 3.83 Å and all at 5.40 Å)", "energy_meV_per_magnetic_atom": -46}, {"order": "spins opposed in all of the Mn–Mn pairs at 3.83 Å and none at 5.40 Å", "energy_meV_per_magnetic_atom": -42}, {"order": "spins opposed in all of the Mn–Mn pairs at 3.83 Å and all at 5.40 Å", "energy_meV_per_magnetic_atom": -32}, {"order": "spins opposed in none of the Mn–Mn pairs at 3.83 Å and half at 5.40 Å", "energy_meV_per_magnetic_atom": -15.3}, {"order": "parallel spins", "energy_meV_per_magnetic_atom": 0}]}, "ground_state": {"method": "r²SCAN", "program": "dft", "energy_above_hull_meV_per_atom": 76}, "notes_on_the_results": {"notes": ["By their coarse meshes of k-points, the list's energies can be several meV off.", "Spins are parallel out to 3.82 Å, and opposed in all of the Mn–Mn pairs at 5.40 Å and in all at 6.61 Å. The spins form alternating (110) layers, 3.8 Å apart.", "This is the lowest state found from seven collinear starts. The list's distances and energies, per Mn, are from rougher runs with fewer k-points, on the structure relaxed from parallel spins. With the two compared states relaxed and with the full k-points, this state lies 48 meV per Mn below parallel spins. The list leaves out further states, from −11.0 up."]}}